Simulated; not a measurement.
{"formula": "ScRhF6", "space_group": "R-3", "property": "phonon-limited carrier mobility", "of": {"carriers": "holes"}, "method": {"name": "Iterated Boltzmann equation with all phonons and electron–phonon matrix elements in PBEsol at the structure given, dipoles and quadrupoles included, on bands that our own script fitted to HSE06's, with spin–orbit coupling in the bands but not in the permittivities", "program": "ABINIT 10.8.3, and our DFT code for HSE06's bands"}, "notes": ["The conductivity mass is the harmonic mean over three axes.", "Values without an axis are means over directions.", "The acoustic phonons' share is that of the resistivity's mean over directions, on the coarser mesh of wavevectors.", "The remaining notes are on the crystal's structure and ground state.", "In our tests on compounds of Rh, Ir, Pd, Pt or Au with oxygen or a halogen, the gap in r²SCAN was typically 30 to 50% narrower than HSE06's, which may itself be too wide."], "caution": "Some of these results are doubtful; see the notes after them.", "values": {"drift_mobility_300K_cm2_per_V_s": 0.22, "drift_mobility_by_axis_300K_cm2_per_V_s": {"a": 0.11, "c": 0.46}, "weighted_mobility_300K_cm2_per_V_s": 14, "diffusion_coefficient_300K_cm2_per_s": 0.0057, "momentum_relaxation_time_300K_fs": 2.7, "acoustic_branches_share_of_resistance_to_nearest_5_percent": 5, "conductivity_mass_300K_in_electron_masses": 21, "conductivity_mass_by_axis_300K_in_electron_masses": {"a": 42, "c": 11}, "density_of_states_mass_of_all_valleys_300K_in_electron_masses": 16, "effective_density_of_states_300K_1e19_per_cm3": 160, "modelled_seebeck_coefficient_at_1e18_per_cm3_300K_microvolt_per_K": 800, "modelled_highest_power_factor_300K_microwatt_per_cm_K2": 1.5, "electronic_permittivity": 2.6, "static_permittivity": 6.4, "highest_phonon_energy_meV": 83}, "structure": {"cell": {"a": 5.121, "c": 13.945}, "sites": [["Sc", "3a", 0, 0, 0], ["Rh", "3b", 0, 0, 0.5], ["F", "18f", 0.0053, 0.3712, 0.2494]], "relaxed_in": "r²SCAN", "starting_structure": "a calculated one, made by putting other elements into a structure from the Materials Project or the Crystallography Open Database and relaxing it with the learned potential PET-OMat"}, "ground_state": {"method": "r²SCAN", "program": "our DFT code", "energy_above_hull_meV_per_atom": 22, "magnetic_order": "none"}, "notes_on_the_results": {"notes": ["At their thermal speed the carriers would travel less than 0.5 nm between collisions, so transport in bands, which the calculation assumes, doesn't hold.", "Of the holes, 48% lie in one valley at the zone-boundary point k = (0, 0, 1.5) in the cell's reciprocal vectors and 52% in three valleys at the zone-boundary point k = (0.5, 0, 0.5) in the cell's reciprocal vectors (54 meV further from the gap). HSE06 can misplace one valley against another by 0.1 eV, which could change the mobility severalfold.", "The permittivities are PBEsol's, with its gap widened by 2.63 eV, as much as HSE06 widens it between PBEsol's edges. 1/ε∞ − 1/ε₀, together with the polar phonons' energy, sets how strongly those of long wavelength scatter. At shorter wavelengths the scattering keeps more of PBEsol's own screening.", "The Seebeck coefficient and the power factor are from a model with these carriers alone, in which the conductivity is a power of the energy, fitted to the Boltzmann equation's solution. The power factor is the highest within the doping that the model covers, at about 2 × 10²¹ per cm³. The model leaves out scattering by dopants, screening by their carriers, and phonon drag. In our tests on 19 samples of seven crystals, within the doping that it covers, it gave 0.3 to 1.4 times the measured Seebeck coefficients, and typically 0.8 times. It gave 1.2 to 6 times four measured power factors. Whether a crystal with so wide a gap can be doped that far isn't calculated.", "With PBEsol's own bands (conductivity mass 17 mₑ) and electronic permittivity (3.1), the mobility would be about 1.3 times as high. With a third as many wavevectors for the carriers, the mobility is 7% lower. That is for the mean. The coarser mesh gives 0.1 in the basal plane and 0.42 along c.", "The Fröhlich coupling constant is roughly 13, by the highest phonon alone, so the holes may be trapped as polarons and hop. Their mobility would then be far lower than this.", "The power factor's model takes all the valleys as one band. Where some lie a little further from the gap, as here, that can leave it too low, by as much as half."], "on_the_method": {"known_error": "It leaves out defects, dopants, polarons and two-phonon scattering, and our tests, in which ten mobilities came out 0.7 to 3.2 times those measured, had no carriers as slow as these."}}, "run_times": {"this_property": ["ABINIT, PBEsol search for band valleys with its ground state (8 atoms, bands with spin–orbit coupling): 40 min on 32 vCPUs (AMD EPYC).", "ABINIT, PBEsol DFPT electron–phonon coupling with its ground state and iterative Boltzmann mobilities (8 atoms, 3×3×3 q-mesh, k-meshes up to 10×10×10 near the band edge, bands with spin–orbit coupling): 2.6 h on 60 vCPUs (AMD EPYC)."]}}